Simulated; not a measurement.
{"formula": "La2Ni3AuGa4", "space_group": "P-4m2", "property": "Bader charges", "method": {"name": "r²SCAN, with Bader's analysis of the density", "program": "our DFT code", "known_error": "In our tests on over 100 crystals, our DFT code's and VASP's mean charges of an element differed by 0.01 e in the median, and by about 0.3 e at most, in perchlorates, where our DFT code's match a calculation with all the electrons."}, "notes": ["Sites are numbered by element in the order of the structure's list, and are given only where an element's atoms differ by 0.05 e or more.", "A Bader charge is not an oxidation state: in a salt it's usually smaller, and in an alloy it also counts how the atoms share the space.", "Our own script averages the atoms' charges, and gives any maximum of the density on a bond between two like atoms of a non-metal or metalloid to those atoms.", "Electrons between the atoms, as in an electride, count as an atom's unless the density has a maximum there.", "The values leave out spin–orbit coupling."], "structure": {"cell": {"a": 4.259, "c": 10.036}, "sites": [["La", "2g", 0, 0.5, 0.2572], ["Ni", "1a", 0, 0, 0], ["Ni", "2g", 0, 0.5, 0.6228], ["Au", "1b", 0.5, 0.5, 0], ["Ga", "1c", 0.5, 0.5, 0.5], ["Ga", "1d", 0, 0, 0.5], ["Ga", "2g", 0, 0.5, 0.8617]], "relaxed_in": "r²SCAN", "starting_structure": "a calculated one from the Alexandria database"}, "values": {"mean_charges_e": {"La": 1.55, "Ni": -0.6, "Au": -1.04, "Ga": -0.06}, "charges_of_unlike_sites_e": {"Ni1": -0.34, "Ni2": -0.73, "Ga1": -0.12, "Ga2": -0.12, "Ga3": -0.01}, "mean_basin_volumes_Å3": {"La": 21.3, "Ni": 16.6, "Au": 23.2, "Ga": 16.6}}, "ground_state": {"method": "r²SCAN", "program": "our DFT code", "energy_above_hull_meV_per_atom": 59, "magnetic_order": "none"}, "run_times": {"this_property": ["Our DFT code, r²SCAN single point with Bader charges (10 atoms, 486 k-points): 55 s on 4 vCPUs (AMD EPYC)."]}}